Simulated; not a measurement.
{"what": "The least recoil energy that knocks F off a surface, as in sputtering and in the ion step of plasma atomic layer etching", "surface": "bare MgO(100), then modified (O replaced by 2 F: 4 in the cell, or 2.8 per nm²)", "kick": "It's given to the F atom, along the outward normal.", "series": "Other records change the material, its ending, the modifier, its coverage, the kicked atoms or the angle.", "method": "Born–Oppenheimer molecular dynamics in plane-wave PAW DFT, with r²SCAN in VASP, a cutoff of 400 eV and no dipole correction. It has Γ alone, Gaussian smearing of 0.08 eV, whose free energy it follows, and the PAW files F, Mg and O.", "search": "The kicked atoms are given one common velocity, and the rest start still, at 0 K. Velocity Verlet moves them on VASP's forces, with no thermostat and a time step that keeps each move under about 0.1 Å. As bonds stretch, the electrons are solved again from spin-polarised starts, and a lower state is taken. A trial near the threshold then goes back to about where that state became the lower. The energy that it still gains is added to the outward motion of the kicked atoms and their ligands. A trial ends once the leading atom has turned back, or has come clear, with whatever it carries, by 2.5 Å more than the covalent radii's sum and at least 4 Å, or by 0.8 Å less once it's over the whole slab and pulled by under 0.2 eV/Å. One that does neither in 1.6 ps or 700 steps, or that nears the slab's next image, counts as not leaving. One that is clear counts as leaving if it has energy to spare. That is its kinetic energy along the normal, less the binding that remains and the numerical drift of the total energy, of which a hot molecule, or one with atoms that weren't kicked, is charged only its rise's share. The binding comes from the slab and the fragment calculated apart, each neutral and as it stands. Kicks are tried until one that takes it off and one that doesn't lie within 6%. That assumes that a stronger kick never does less, which can fail where the atom runs into others or can take them with it. Where that seemed likely, a weaker kick was tried too.", "limits": "This is one site and one direction, and counts only the first flight. What leaves is taken to be neutral, and the electrons stay in their lowest state that was found. Their total spin is free to change, which a real flight may be too quick for, and would then cost more. There are no vibrations, which would spread the threshold, and no spin–orbit coupling, which would lower it for a heavy open-shell atom. It isn't the ion energy at which sputtering begins, since an ion passes on only part of its energy, and that has to be turned outwards.", "check_against_measurements": "Three thresholds in r²SCAN were checked against electron-beam damage. A threshold's largest part is the energy to free an atom, which was checked by 24 elements' cohesive energies, without zero-point or spin–orbit terms. In r²SCAN those are a mean of 0.36 eV (6%) off, and the differences between elements 0.51 eV (25%), of which 94% have the right sign. The three thresholds meet the marks that were set beforehand, and those differences miss theirs, of 20%. Neither check has a surface of this sort, so it's unchecked.", "slab": "Mg₄₈F₈O₄₄, over 141 Å². The slab was cut from the bulk crystal, with 3 planes, of which the lowest is held. Its back is bare and relaxed. The modified layer is the lowest, in r²SCAN+rVV10 in our DFT code, of those that learned potentials proposed after 13,207 trial structures. A plasma leaves a layer that is less ordered, and often thicker. Its lattice is r²SCAN+rVV10's, from our DFT code. Its free atoms were relaxed in r²SCAN in VASP, to a largest force of 0.03 eV/Å.", "threshold_in_r²SCAN": {"eV": 16.5, "between_eV": [16.5, 17.41], "found": "where the spare energy vanishes, by interpolation", "the_F_leaves_just_above_it_as": "F", "ratio_to_the_frozen_removal_energy": 2.14, "note": "After a kick of 16.5 eV, F comes clear, but too slowly along the normal to get away. It then still has 2.5 eV of sideways motion, and wasn't followed further, so it might bounce off, and a kick under this threshold remove it in the end."}, "the_kicked_atoms": {"about": "In r²SCAN, before the kick. Bonds are judged by distance, up to 1.25 times the covalent radii's sum, but none is counted between a compound's cations, and only one for an H on a non-metal. Bader's charges scatter by about 0.1 e between like atoms.", "kicked_mass_Da": 19.0, "depth_of_the_F_under_the_highest_atom_Å": 2.01, "bonds_to_the_rest_Å": {"F–Mg": [2.0, 2.01, 2.17, 2.17]}, "in_the_way": "Going straight, a kicked F would pass 2.30 Å from Mg 71. They're 3.06 Å apart at rest, and their covalent radii sum to 1.98.", "Bader_charges_e": {"the_kicked_F": -0.9, "mean_of_the_atoms_that_hold_it": {"Mg": 1.69}}, "the_slab's_gap_on_these_k_points_eV": 4.37}, "frozen_removal_energy": {"about": "The energy to take the kicked atoms far away with every atom frozen, theirs and the slab's, as single points on the r²SCAN structure. The slab and the free atoms are each neutral, and each the lowest that a few starting spins led to. The other methods start from r²SCAN's electronic states, and only rVV10 has long-range dispersion. Nothing relaxes, so it's more than a desorption energy.", "eV": {"r²SCAN": 7.74, "r²SCAN+rVV10": 7.82, "PBEsol": 7.72, "RPBE": 6.98, "HSE06": 7.4}, "the_methods": "agree that it costs energy", "spread_eV": 0.84, "spread_%_of_r²SCAN's": 10.8, "moments_in_r²SCAN_μB": {"free F": 1, "the slab that is left": 1.0}}, "trials_in_r²SCAN": [{"kick_eV": 11.14, "outcome": "the F turned back", "after_fs": 131, "steps_calculated": 77, "highest_rise_Å": 3.0, "drift_of_the_total_energy_%_of_the_kick": 1.2}, {"kick_eV": 13.93, "outcome": "the F turned back, while still moving fast sideways", "after_fs": 128, "steps_calculated": 87, "highest_rise_Å": 4.3, "drift_of_the_total_energy_%_of_the_kick": 1.2}, {"kick_eV": 16.5, "outcome": "F comes clear, but would fall back", "after_fs": 70, "steps_calculated": 69, "highest_rise_Å": 5.15, "kinetic_energy_along_the_normal_eV": 2.21, "binding_that_remains_eV": 2.11, "spare_eV": -0.04, "gained_by_changes_of_spin_state_eV": 0.01, "drift_of_the_total_energy_%_of_the_kick": 0.9}, {"kick_eV": 17.41, "outcome": "F leaves", "after_fs": 63, "steps_calculated": 66, "highest_rise_Å": 5.09, "kinetic_energy_along_the_normal_eV": 3.18, "binding_that_remains_eV": 2.0, "spare_eV": 1.06, "gained_by_changes_of_spin_state_eV": 0.01, "drift_of_the_total_energy_%_of_the_kick": 0.7}], "the_slowest_flight_that_left": {"about": "In r²SCAN, after the kick of 17.41 eV. The rise, the kinetic energy and the pull are along the normal, for the centre of mass of the kicked atoms with any ligands that hung on them, less any that have broken away. Their moment is that within the PAW spheres, which hold only part of it.", "columns": ["fs", "rise_Å", "kinetic_energy_eV", "the_cell's_potential_energy_eV", "pull_back_eV_per_Å", "moment_μB"], "rows": [[4.09, 0.54, 16.38, 1.04, 3.61, 0.0], [8.42, 1.07, 13.47, 3.75, 7.11, 0.0], [12.45, 1.51, 10.22, 5.85, 6.79, 0.0], [17.79, 2.02, 7.78, 5.45, 3.09, 0.0], [24.25, 2.57, 6.43, 5.26, 2.2, 0.0], [29.97, 3.01, 5.51, 6.33, 1.98, 0.0], [37.01, 3.51, 4.61, 7.92, 1.57, 0.0], [44.47, 4.0, 3.94, 9.05, 1.19, 0.0], [53.44, 4.55, 3.45, 9.48, 0.63, 0.2], [61.58, 5.02, 3.2, 9.7, 0.44, 0.24]], "hardest_pull_eV_per_Å": 7.65, "at_a_rise_of_Å": 1.25, "as_F_comes_clear": {"angle_from_the_normal_deg": 42, "kinetic_energy_of_its_sideways_motion_eV": 2.52, "kinetic_energy_of_the_slab_eV": 2.07, "largest_move_of_an_atom_of_the_slab_Å": 1.06}}, "least_energy_of_a_particle_that_could_give_the_kick": {"about": "By the kinematics of one elastic head-on collision, from the r²SCAN threshold. They hold only for one direct hit from behind the atom, as by an electron that has crossed a thin foil, and aren't thresholds for a plasma's ions.", "an_ion_eV": {"He": 28.8, "Ne": 16.6, "Ar": 18.9, "Kr": 27.4, "Xe": 37.4}, "an_electron_keV": 127.0}, "tests_of_the_method": {"The frozen removal energy in r²SCAN on a shifted 2×2 mesh": {"eV": 7.77, "difference_eV": 0.03, "difference_%": 0.4}}, "structure": {"about": "In Å, with atoms counted from 0.", "cell": [[11.866, 0.0, 0.0], [0.0, 11.866, 0.0], [0.0, 0.0, 20.1]], "symbols": ["Mg", "Mg", "Mg", "Mg", "Mg", "Mg", "Mg", "Mg", "Mg", "Mg", "Mg", "Mg", "Mg", "Mg", "Mg", "Mg", "O", "O", "O", "O", "O", "O", "O", "O", "O", "O", "O", "O", "O", "O", "O", "O", "Mg", "Mg", "Mg", "Mg", "Mg", "Mg", "Mg", "Mg", "Mg", "Mg", "Mg", "Mg", "Mg", "Mg", "Mg", "Mg", "O", "O", "O", "O", "O", "O", "O", "O", "O", "O", "O", "O", "O", "O", "O", "O", "Mg", "Mg", "Mg", "Mg", "Mg", "Mg", "Mg", "Mg", "Mg", "Mg", "Mg", "Mg", "Mg", "Mg", "Mg", "Mg", "O", "O", "O", "O", "O", "O", "O", "O", "O", "O", "F", "O", "O", "F", "F", "F", "F", "F", "F", "F"], "positions": [[11.847, 11.859, 2.04], [11.847, 2.96, 2.04], [11.847, 5.926, 2.04], [11.847, 8.892, 2.04], [2.948, 11.859, 2.04], [2.948, 2.96, 2.04], [2.948, 5.926, 2.04], [2.948, 8.892, 2.04], [5.915, 11.859, 2.04], [5.915, 2.96, 2.04], [5.915, 5.926, 2.04], [5.915, 8.892, 2.04], [8.881, 11.859, 2.04], [8.881, 2.96, 2.04], [8.881, 5.926, 2.04], [8.881, 8.892, 2.04], [1.464, 1.476, 2.0], [1.464, 4.442, 2.0], [1.464, 7.408, 2.0], [1.464, 10.375, 2.0], [4.431, 1.476, 2.0], [4.431, 4.442, 2.0], [4.431, 7.408, 2.0], [4.431, 10.375, 2.0], [7.397, 1.476, 2.0], [7.397, 4.442, 2.0], [7.397, 7.408, 2.0], [7.397, 10.375, 2.0], [10.364, 1.476, 2.0], [10.364, 4.442, 2.0], [10.364, 7.408, 2.0], [10.364, 10.375, 2.0], [1.473, 1.462, 4.134], [1.473, 4.457, 4.134], [1.496, 7.44, 4.082], [1.495, 10.344, 4.082], [4.422, 1.461, 4.134], [4.423, 4.457, 4.134], [4.399, 7.44, 4.082], [4.399, 10.343, 4.082], [7.402, 1.481, 4.101], [7.402, 4.438, 4.101], [7.383, 7.417, 4.134], [7.382, 10.366, 4.134], [10.359, 1.481, 4.101], [10.359, 4.438, 4.101], [10.378, 7.417, 4.134], [10.378, 10.367, 4.134], [11.839, 11.867, 4.118], [11.85, 2.959, 4.126], [11.839, 5.917, 4.118], [11.864, 8.892, 4.168], [2.948, 11.842, 4.168], [2.948, 2.959, 4.139], [2.948, 5.942, 4.168], [2.947, 8.892, 4.055], [5.923, 11.866, 4.118], [5.912, 2.959, 4.126], [5.923, 5.918, 4.118], [5.897, 8.892, 4.168], [8.881, 11.856, 4.126], [8.881, 2.959, 4.108], [8.881, 5.928, 4.126], [8.881, 8.892, 4.139], [11.766, 11.939, 6.181], [11.845, 2.959, 6.202], [11.766, 5.844, 6.181], [11.802, 8.892, 6.415], [2.948, 11.902, 6.416], [2.948, 2.959, 6.212], [2.947, 5.881, 6.416], [2.947, 8.892, 8.068], [5.995, 11.939, 6.181], [5.917, 2.959, 6.202], [5.995, 5.844, 6.181], [5.958, 8.892, 6.415], [8.881, 11.861, 6.202], [8.881, 2.959, 6.188], [8.881, 5.923, 6.202], [8.881, 8.892, 6.212], [1.446, 1.471, 6.264], [1.446, 4.448, 6.264], [4.449, 1.471, 6.264], [4.449, 4.448, 6.264], [7.416, 1.494, 6.234], [7.416, 4.424, 6.234], [7.392, 10.393, 6.264], [10.345, 1.494, 6.234], [10.345, 4.424, 6.234], [10.369, 10.393, 6.264], [1.318, 10.521, 6.061], [7.392, 7.391, 6.264], [10.369, 7.391, 6.264], [13.183, 7.262, 6.061], [4.903, 8.892, 8.044], [4.576, 10.521, 6.061], [4.576, 7.262, 6.061], [2.949, 6.938, 8.044], [2.948, 10.847, 8.044], [0.994, 8.892, 8.044]], "held_atoms": [0, 1, 2, 3, 4, 5, 6, 7, 8, 9, 10, 11, 12, 13, 14, 15, 16, 17, 18, 19, 20, 21, 22, 23, 24, 25, 26, 27, 28, 29, 30, 31], "kicked_atoms": [90], "direction_of_the_kick": [0, 0, 1], "moves_of_over_0.2_Å_by_the_end_of_the_trial_at_17.41_eV": {"Mg 64": [-0.14, 0.14, 0.47], "Mg 67": [-0.24, -0.35, 0.42], "Mg 68": [0.34, 0.23, 0.42], "Mg 71": [0.14, -0.13, 0.35], "O 80": [0.05, -0.18, 0.22], "O 89": [0.17, -0.05, 0.22], "F 90": [-1.82, 1.82, 5.09], "F 98": [1.01, 0.19, 0.13], "F 99": [-0.21, -1.03, 0.14]}}, "run_times": ["r²SCAN relaxation in VASP (100 atoms): 491 s on 16 vCPUs (AMD EPYC).", "single point in VASP (r²SCAN), 6 runs (99 to 100 atoms): 115 to 478 s each on 16 vCPUs (AMD EPYC, Intel Xeon).", "single points of a free atom or molecule in VASP, in several spin states (r²SCAN) (1 atoms): 45 s on 16 vCPUs (AMD EPYC).", "a leg of a r²SCAN trajectory in VASP, 8 runs (100 atoms): 2,089 to 4,900 s each on 16 vCPUs (AMD EPYC, Intel Xeon).", "single points in VASP (r²SCAN, r²SCAN+rVV10, PBEsol, RPBE), 2 runs (99 to 100 atoms): 127 to 353 s each on 16 vCPUs (AMD EPYC, Intel Xeon).", "single points of a free atom or molecule in VASP, in several spin states (r²SCAN, r²SCAN+rVV10, PBEsol, RPBE) (1 atoms): 59 s on 16 vCPUs (AMD EPYC).", "r²SCAN single point in VASP, with Bader's charges by critic2 (100 atoms): 137 s on 16 vCPUs (AMD EPYC).", "single points in VASP (r²SCAN, HSE06), 2 runs (99 to 100 atoms): 379 to 864 s each on 16 vCPUs (AMD EPYC, Intel Xeon).", "single points of a free atom or molecule in VASP, in several spin states (r²SCAN, HSE06) (1 atoms): 47 s on 16 vCPUs (AMD EPYC)."]}